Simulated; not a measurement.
{"formula": "Sr2Te2S5", "space_group": "P-1", "property": "band gap", "method": {"name": "HSE06, without phonons or spin–orbit coupling, but for the values that name the coupling", "program": "dft", "known_error": "In our tests on 150 semiconductors to which it gave 1 to 4 eV, HSE06 missed the measured gap by 0.3 eV on average, and was up to about 1 eV too narrow in ionic ones."}, "notes": ["HSE06's band edges were sought on its k-mesh, at points where the ground state's bands lie at or near their edges, and where its own levels pointed to a narrower gap. So a place that symmetry doesn't fix is usually taken from those bands, and is only rough.", "The change that spin–orbit coupling makes to the gap is from HSE06 made self-consistent with it.", "Coordinates of k are in the reciprocal axes of the conventional cell."], "values": {"band_gap_eV": 1.1, "gap_type": "indirect", "valence_top_at": "near k = (0.51, −0.18, 0.24)", "conduction_bottom_at": "zone-boundary point k = (0, 0.5, 0.5)", "least_direct_gap_eV": 1.4, "least_direct_gap_at": "near k = (−0.4, 0.52, 0.24)", "band_gap_with_spin_orbit_eV": 1.11, "least_direct_gap_with_spin_orbit_eV": 1.4}, "structure": {"cell": {"a": 5.747, "b": 5.952, "c": 7.972, "alpha": 66.98, "beta": 79.7, "gamma": 84.4}, "sites": [["Sr", "2i", 0.3224, 0.6337, 0.2281], ["Te", "2i", 0.2268, 0.9337, 0.6986], ["S", "1a", 0, 0, 0], ["S", "2i", 0.196, 0.5766, 0.6333], ["S", "2i", 0.4153, 0.1601, 0.1716]], "relaxed_in": "r²SCAN+rVV10", "starting_structure": "a calculated one from the Alexandria database"}, "ground_state": {"method": "r²SCAN+rVV10", "program": "dft", "energy_above_hull_meV_per_atom": 86, "band_gap_eV": 0.69, "band_gap_with_spin_orbit_eV": 0.7, "magnetic_order": "none"}, "run_times": {"this_property": ["HSE06 single point with band energies, 2 runs (9 atoms): 9 s (18 k-points, bands at 4 k-points) and 22 s (75 k-points, bands at 11 k-points) on 16 vCPUs (AMD EPYC).", "HSE06+SOC single point with band energies (9 atoms, 18 k-points, bands at 4 k-points): 51 s on 16 vCPUs (AMD EPYC).", "Together these used 22 vCPU-minutes."]}}